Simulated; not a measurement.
{"formula": "WBrCl3", "space_group": "P-1", "property": "band gap", "method": {"name": "HSE06, without phonons or spin–orbit coupling", "program": "dft", "known_error": "In our one test on a magnet of a 4d or 5d metal HSE06's gap was about 2 eV wider than the measured one, and in 44 magnetic insulators of 3d metals it missed by 0.7 eV on average."}, "notes": ["Whether the gap is direct is judged in the zone of the magnetic cell, which is twice as large as the crystal's primitive cell and folds its bands.", "Spin–orbit coupling, which is left out, may change this gap.", "An atomic sphere holds only a third to three quarters of a 4d or 5d ion's spin.", "The remaining notes are on the crystal's structure and ground state.", "The magnetic orders were compared without spin–orbit coupling, which is strong on W, and can change which is lowest.", "r²SCAN+U+rVV10 can choose the wrong magnetic order, or give one to a crystal that really has none.", "With a U, an order of the d orbitals can distort a crystal far more than it really does."], "caution": "The crystal's structure or ground state is in some doubt; see the notes after the results.", "values": {"band_gap_eV": 1.16, "gap_type": "indirect, but nearly direct", "least_direct_gap_eV": 1.18, "band_gap_with_spin_orbit_eV": null, "sizes_of_the_largest_moments_within_atomic_spheres_μB": {"W": 1.15}}, "structure": {"cell": {"a": 6.87, "b": 6.983, "c": 6.991, "alpha": 103.6, "beta": 115.73, "gamma": 108.1}, "sites": [["W", "2i", 0.2418, 0.0008, 0.2425], ["Br", "2i", 0.4827, 0.1896, 0.7014], ["Cl", "2i", 0.0144, 0.817, 0.8043], ["Cl", "2i", 0.0382, 0.2975, 0.7678], ["Cl", "2i", 0.4698, 0.705, 0.7435]], "relaxed_in": "r²SCAN+U+rVV10 (U = 3 eV on W)", "starting_structure": "a calculated one, made by putting other elements into a structure from the Materials Project or the Crystallography Open Database and relaxing it with the learned potential PET-OMat"}, "ground_state": {"method": "r²SCAN+U+rVV10", "program": "dft", "energy_above_hull_meV_per_atom": 30, "band_gap_eV": 1.18, "band_gap_with_spin_orbit_eV": 1.19, "magnetic_order": "antiferromagnetic"}, "notes_on_the_results": {"notes": ["HSE06 with spin–orbit coupling isn't set up here for magnets. The change that the coupling makes in r²SCAN+U+rVV10 would leave a gap of 1.16 eV, but what it does to this partly filled shell there needn't hold in HSE06.", "The remaining notes are on the crystal's structure and ground state.", "The crystal's relaxation began in space group C2/m with 10 atoms in the primitive cell, and didn't keep that symmetry.", "A U works against bonds between atoms of Mo or W, and favours moments in their place. In this crystal, atoms of Mo or W have moments, and their polyhedra share edges or faces. Not all such neighbours really bond. But if these do, their moments, their couplings and the gap may be false, and a form with shorter bonds may be more stable.", "The gap in r²SCAN+U+rVV10 may be too narrow, but a U on Mo or W can also open a gap in a crystal that is really a metal."]}, "run_times": {"this_property": ["HSE06 single point with band energies, 2 runs (20 atoms, 18 k-points, bands at 8 k-points, spin-polarised): 57 to 73 s each on 32 vCPUs (Intel Xeon).", "PBEsol+U single point, 2 runs (20 atoms, 8 k-points, spin-polarised): 13 to 21 s each on 4 vCPUs (Intel Xeon).", "PBEsol+U search for the lowest filling of the orbitals (20 atoms, 8 k-points, spin-polarised, light settings): 2.1 min on 4 vCPUs (Intel Xeon).", "Together these used 80 vCPU-minutes."]}}